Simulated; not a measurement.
{"formula": "NbV2Ru", "space_group": "Fm-3m", "property": "Bader charges", "method": {"name": "r²SCAN, with Bader's analysis of the density", "program": "our DFT code", "known_error": "In our tests on over 100 crystals, our DFT code's and VASP's mean charges of an element differed by 0.01 e in the median, and by about 0.3 e at most, in perchlorates, where our DFT code's match a calculation with all the electrons."}, "notes": ["A Bader charge is not an oxidation state: in a salt it's usually smaller, and in an alloy it also counts how the atoms share the space.", "Our own script averages the atoms' charges, and gives any maximum of the density on a bond between two like atoms of a non-metal or metalloid to those atoms.", "Electrons between the atoms, as in an electride, count as an atom's unless the density has a maximum there."], "structure": {"cell": {"a": 6.109}, "sites": [["Nb", "4a", 0, 0, 0], ["V", "8c", 0.25, 0.25, 0.25], ["Ru", "4b", 0.5, 0.5, 0.5]], "relaxed_in": "r²SCAN", "starting_structure": "a calculated one from the Alexandria database"}, "values": {"mean_charges_e": {"Nb": 0.22, "V": 0.73, "Ru": -1.68}, "mean_basin_volumes_Å3": {"Nb": 15.6, "V": 10.7, "Ru": 20.1}}, "ground_state": {"method": "r²SCAN", "program": "our DFT code", "energy_above_hull_meV_per_atom": 62, "magnetic_order": "none"}, "run_times": {"this_property": ["Our DFT code, r²SCAN single point with Bader charges (4 atoms, 16×16×16 k-mesh): 11 s on 4 vCPUs (AMD EPYC)."]}}